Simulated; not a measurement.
{"material": "amorphous Be₀.₉Ti₀.₁O₀.₉₄N₀.₁ on GaN", "family": "amorphous insulators on GaN and silicon carbide", "design": {"channel": "GaN", "host": "Be", "guest": "Ti", "share": 0.1, "nitrogen": 0.1}, "what": "one periodic stack of amorphous Be₀.₉Ti₀.₁O₀.₉₄N₀.₁ and GaN(0001), with two interfaces", "formula": "Be63Ga120Ti7H18N128O74", "method": "Quenched from the melt with the learned potential PET-MAD, and partly relaxed in r²SCAN with the channel's inner planes held. The barriers use this stack's line-up, HSE06 edges for the channel, and dielectric-dependent PBE0 edges for the vibrating glass. The channel is two mirrored halves, whose backs are capped with hydrogen and face each other across a gap.", "check_against_measurements": {"summary": "Barriers for holes were compared with 18 photoemission values from three groups, mostly of simple oxides on GaN. A change of insulator within one group's values was 0.63 eV off, against 1.03 eV for predicting no change, but among the metal oxides alone it was hardly better than predicting no change. Barriers for electrons failed the same check (1.6 eV off, no better than no change), and oxynitrides, the interface's own dipole and the other properties are unchecked.", "properties": {"barrier for holes": {"bar": "missed, with an error in a change of 0.63 eV, where 0.5 was allowed and predicting no change gives 1.03", "least_change_taken_as_resolved": "0.65 eV"}}, "failed": {"barrier for electrons": "an error in a change of 1.63 eV, against a bar of 0.50 and 1.60 for predicting no change"}}, "known_limit": "Against 12 measured cases on GaN and SiC, ten of this method's conduction edges were within about 0.8 eV, as often high as low. MgO's was about 3 eV too low, and that of an oxide of Al and Ti 1.5 eV too high. So a change in the barrier for electrons between insulators was no better than predicting none.", "caveats": ["By our own rule, a cell is partly crystallised if its cations' strongest Bragg peak is over half a perfect crystal's. Glassy ones have 0.15 to 0.4 of it, and some lie between.", "The hybrid's gaps of these glasses can miss those of real films by about 2 eV either way. Silica's is 9.9 eV against a measured 8.9 (Afanas'ev and Stesmans, 2000), and MgO's barriers on GaN are 2.3 eV for holes and 0.1 for electrons, against a measured 1.2 and 2.8 (Supardan and colleagues, 2019)."], "quench_ps": 14.7, "partly_crystallised": false, "strongest_bragg_peak_of_the_cations": 0.175, "barriers_ev": {"electrons": 1.647, "holes": 1.321}, "r2scan_gap_at_one_k_point_ev": 2.396, "largest_force_left_ev_angstrom": 0.096, "structure_from_learned_potential": {"lattice_angstrom": [[9.567, 5.524, 0.0], [-9.567, 5.524, 0.0], [0.0, 0.0, 44.276]], "sites_fractional": [["Ga", 0.9957, 0.5, 0.6344], ["Ga", 0.1661, 0.8379, 0.635], ["Ga", 0.9978, 0.9996, 0.6321], ["Ga", 0.1652, 0.34, 0.6352], ["Ga", 0.3289, 0.6691, 0.6301], ["Ga", 0.3294, 0.1633, 0.633], ["Ga", 0.4926, 0.4904, 0.6315], ["Ga", 0.6686, 0.8258, 0.6338], ["Ga", 0.4959, 0.9955, 0.6371], ["Ga", 0.6589, 0.3275, 0.6316], ["Ga", 0.8376, 0.6654, 0.6338], ["Ga", 0.8272, 0.1549, 0.6331], ["N", 0.1583, 0.6682, 0.6188], ["N", 0.3338, 0.9975, 0.6197], ["N", 0.1645, 0.1712, 0.6203], ["N", 0.3303, 0.5013, 0.6183], ["N", 0.5038, 0.8341, 0.6202], ["N", 0.4929, 0.3267, 0.6166], ["N", 0.6653, 0.6577, 0.6197], ["N", 0.8299, 0.9928, 0.6173], ["N", 0.6619, 0.1591, 0.6202], ["N", 0.829, 0.4964, 0.6195], ["N", 0.0002, 0.8324, 0.6187], ["N", 0.993, 0.3296, 0.6204], ["Ga", 0.1645, 0.6671, 0.5748], ["Ga", 0.3339, 0.9995, 0.5755], ["Ga", 0.1668, 0.168, 0.5755], ["Ga", 0.3326, 0.4995, 0.5745], ["Ga", 0.5018, 0.8348, 0.5755], ["Ga", 0.4989, 0.3323, 0.5739], ["Ga", 0.6669, 0.6656, 0.5752], ["Ga", 0.833, 0.9991, 0.5743], ["Ga", 0.6656, 0.1647, 0.5756], ["Ga", 0.833, 0.4998, 0.5751], ["Ga", 0.0004, 0.8331, 0.5749], ["Ga", 0.9991, 0.3328, 0.5757], ["N", 0.0, 0.5, 0.5606], ["N", 0.1667, 0.8333, 0.5606], ["N", 0.0, 0.0, 0.5606], ["N", 0.1667, 0.3333, 0.5606], ["N", 0.3333, 0.6667, 0.5606], ["N", 0.3333, 0.1667, 0.5606], ["N", 0.5, 0.5, 0.5606], ["N", 0.6667, 0.8333, 0.5606], ["N", 0.5, 0.0, 0.5606], ["N", 0.6667, 0.3333, 0.5606], ["N", 0.8333, 0.6667, 0.5606], ["N", 0.8333, 0.1667, 0.5606], ["Ga", 0.0, 0.5, 0.5164], ["Ga", 0.1667, 0.8333, 0.5164], ["Ga", 0.0, 0.0, 0.5164], ["Ga", 0.1667, 0.3333, 0.5164], ["Ga", 0.3333, 0.6667, 0.5164], ["Ga", 0.3333, 0.1667, 0.5164], ["Ga", 0.5, 0.5, 0.5164], ["Ga", 0.6667, 0.8333, 0.5164], ["Ga", 0.5, 0.0, 0.5164], ["Ga", 0.6667, 0.3333, 0.5164], ["Ga", 0.8333, 0.6667, 0.5164], ["Ga", 0.8333, 0.1667, 0.5164], ["N", 0.1667, 0.6667, 0.5019], ["N", 0.3333, 1.0, 0.5019], ["N", 0.1667, 0.1667, 0.5019], ["N", 0.3333, 0.5, 0.5019], ["N", 0.5, 0.8333, 0.5019], ["N", 0.5, 0.3333, 0.5019], ["N", 0.6667, 0.6667, 0.5019], ["N", 0.8333, 1.0, 0.5019], ["N", 0.6667, 0.1667, 0.5019], ["N", 0.8333, 0.5, 0.5019], ["N", 0.0, 0.8333, 0.5019], ["N", 1.0, 0.3333, 0.5019], ["Ga", 0.1667, 0.6667, 0.4577], ["Ga", 0.3333, 1.0, 0.4577], ["Ga", 0.1667, 0.1667, 0.4577], ["Ga", 0.3333, 0.5, 0.4577], ["Ga", 0.5, 0.8333, 0.4577], ["Ga", 0.5, 0.3333, 0.4577], ["Ga", 0.6667, 0.6667, 0.4577], ["Ga", 0.8333, 1.0, 0.4577], ["Ga", 0.6667, 0.1667, 0.4577], ["Ga", 0.8333, 0.5, 0.4577], ["Ga", 0.0, 0.8333, 0.4577], ["Ga", 1.0, 0.3333, 0.4577], ["N", 0.0, 0.5, 0.4433], ["N", 0.1667, 0.8333, 0.4433], ["N", 0.0, 0.0, 0.4433], ["N", 0.1667, 0.3333, 0.4433], ["N", 0.3333, 0.6667, 0.4433], ["N", 0.3333, 0.1667, 0.4433], ["N", 0.5, 0.5, 0.4433], ["N", 0.6667, 0.8333, 0.4433], ["N", 0.5, 0.0, 0.4433], ["N", 0.6667, 0.3333, 0.4433], ["N", 0.8333, 0.6667, 0.4433], ["N", 0.8333, 0.1667, 0.4433], ["Ga", 0.0, 0.5, 0.3991], ["Ga", 0.1667, 0.8333, 0.3991], ["Ga", 0.0, 0.0, 0.3991], ["Ga", 0.1667, 0.3333, 0.3991], ["Ga", 0.3333, 0.6667, 0.3991], ["Ga", 0.3333, 0.1667, 0.3991], ["Ga", 0.5, 0.5, 0.3991], ["Ga", 0.6667, 0.8333, 0.3991], ["Ga", 0.5, 0.0, 0.3991], ["Ga", 0.6667, 0.3333, 0.3991], ["Ga", 0.8333, 0.6667, 0.3991], ["Ga", 0.8333, 0.1667, 0.3991], ["N", 0.1667, 0.6667, 0.3846], ["N", 0.3333, 1.0, 0.3846], ["N", 0.1667, 0.1667, 0.3846], ["N", 0.3333, 0.5, 0.3846], ["N", 0.5, 0.8333, 0.3846], ["N", 0.5, 0.3333, 0.3846], ["N", 0.6667, 0.6667, 0.3846], ["N", 0.8333, 1.0, 0.3846], ["N", 0.6667, 0.1667, 0.3846], ["N", 0.8333, 0.5, 0.3846], ["N", 0.0, 0.8333, 0.3846], ["N", 1.0, 0.3333, 0.3846], ["H", 0.3333, 1.0, 0.3616], ["H", 0.1667, 0.1667, 0.3616], ["H", 0.3333, 0.5, 0.3616], ["H", 0.5, 0.8333, 0.3616], ["H", 0.6667, 0.6667, 0.3616], ["H", 0.6667, 0.1667, 0.3616], ["H", 0.8333, 0.5, 0.3616], ["H", 0.0, 0.8333, 0.3616], ["H", 1.0, 0.3333, 0.3616], ["Ga", 0.0026, 0.5002, 0.999], ["Ga", 0.1694, 0.8294, 0.0012], ["Ga", 0.0049, 0.01, 0.9996], ["Ga", 0.1748, 0.3399, 0.0031], ["Ga", 0.3396, 0.667, 0.0024], ["Ga", 0.3326, 0.1674, 0.001], ["Ga", 0.5071, 0.5028, 0.0007], ["Ga", 0.676, 0.8341, 0.9996], ["Ga", 0.5008, 0.0058, 0.9985], ["Ga", 0.6781, 0.3382, 0.0002], ["Ga", 0.8346, 0.6666, 0.9991], ["Ga", 0.8323, 0.1641, 0.9995], ["N", 0.1698, 0.6651, 0.015], ["N", 0.3323, 0.9991, 0.0148], ["N", 0.1703, 0.1702, 0.0163], ["N", 0.3422, 0.5049, 0.0169], ["N", 0.5069, 0.8391, 0.0123], ["N", 0.5053, 0.3325, 0.0129], ["N", 0.6716, 0.6679, 0.0155], ["N", 0.8369, 0.0029, 0.0153], ["N", 0.6675, 0.1673, 0.0146], ["N", 0.8418, 0.5062, 0.0152], ["N", 0.0035, 0.8376, 0.0119], ["N", 0.0003, 0.3333, 0.0133], ["Ga", 0.1665, 0.6659, 0.059], ["Ga", 0.3336, 1.0, 0.0587], ["Ga", 0.1668, 0.1665, 0.0594], ["Ga", 0.3348, 0.5006, 0.0598], ["Ga", 0.502, 0.835, 0.0579], ["Ga", 0.5009, 0.3333, 0.0582], ["Ga", 0.6674, 0.6671, 0.0589], ["Ga", 0.8339, 0.0006, 0.0587], ["Ga", 0.6668, 0.1666, 0.0584], ["Ga", 0.8347, 0.5012, 0.0587], ["Ga", 0.9999, 0.834, 0.0578], ["Ga", 0.9993, 0.3331, 0.0582], ["N", 0.0, 0.5, 0.0731], ["N", 0.1667, 0.8333, 0.0731], ["N", 0.0, 0.0, 0.0731], ["N", 0.1667, 0.3333, 0.0731], ["N", 0.3333, 0.6667, 0.0731], ["N", 0.3333, 0.1667, 0.0731], ["N", 0.5, 0.5, 0.0731], ["N", 0.6667, 0.8333, 0.0731], ["N", 0.5, 0.0, 0.0731], ["N", 0.6667, 0.3333, 0.0731], ["N", 0.8333, 0.6667, 0.0731], ["N", 0.8333, 0.1667, 0.0731], ["Ga", 0.0, 0.5, 0.1173], ["Ga", 0.1667, 0.8333, 0.1173], ["Ga", 0.0, 0.0, 0.1173], ["Ga", 0.1667, 0.3333, 0.1173], ["Ga", 0.3333, 0.6667, 0.1173], ["Ga", 0.3333, 0.1667, 0.1173], ["Ga", 0.5, 0.5, 0.1173], ["Ga", 0.6667, 0.8333, 0.1173], ["Ga", 0.5, 0.0, 0.1173], ["Ga", 0.6667, 0.3333, 0.1173], ["Ga", 0.8333, 0.6667, 0.1173], ["Ga", 0.8333, 0.1667, 0.1173], ["N", 0.1667, 0.6667, 0.1318], ["N", 0.3333, 1.0, 0.1318], ["N", 0.1667, 0.1667, 0.1318], ["N", 0.3333, 0.5, 0.1318], ["N", 0.5, 0.8333, 0.1318], ["N", 0.5, 0.3333, 0.1318], ["N", 0.6667, 0.6667, 0.1318], ["N", 0.8333, 1.0, 0.1318], ["N", 0.6667, 0.1667, 0.1318], ["N", 0.8333, 0.5, 0.1318], ["N", 0.0, 0.8333, 0.1318], ["N", 1.0, 0.3333, 0.1318], ["Ga", 0.1667, 0.6667, 0.176], ["Ga", 0.3333, 1.0, 0.176], ["Ga", 0.1667, 0.1667, 0.176], ["Ga", 0.3333, 0.5, 0.176], ["Ga", 0.5, 0.8333, 0.176], ["Ga", 0.5, 0.3333, 0.176], ["Ga", 0.6667, 0.6667, 0.176], ["Ga", 0.8333, 1.0, 0.176], ["Ga", 0.6667, 0.1667, 0.176], ["Ga", 0.8333, 0.5, 0.176], ["Ga", 0.0, 0.8333, 0.176], ["Ga", 1.0, 0.3333, 0.176], ["N", 0.0, 0.5, 0.1904], ["N", 0.1667, 0.8333, 0.1904], ["N", 0.0, 0.0, 0.1904], ["N", 0.1667, 0.3333, 0.1904], ["N", 0.3333, 0.6667, 0.1904], ["N", 0.3333, 0.1667, 0.1904], ["N", 0.5, 0.5, 0.1904], ["N", 0.6667, 0.8333, 0.1904], ["N", 0.5, 0.0, 0.1904], ["N", 0.6667, 0.3333, 0.1904], ["N", 0.8333, 0.6667, 0.1904], ["N", 0.8333, 0.1667, 0.1904], ["Ga", 0.0, 0.5, 0.2346], ["Ga", 0.1667, 0.8333, 0.2346], ["Ga", 0.0, 0.0, 0.2346], ["Ga", 0.1667, 0.3333, 0.2346], ["Ga", 0.3333, 0.6667, 0.2346], ["Ga", 0.3333, 0.1667, 0.2346], ["Ga", 0.5, 0.5, 0.2346], ["Ga", 0.6667, 0.8333, 0.2346], ["Ga", 0.5, 0.0, 0.2346], ["Ga", 0.6667, 0.3333, 0.2346], ["Ga", 0.8333, 0.6667, 0.2346], ["Ga", 0.8333, 0.1667, 0.2346], ["N", 0.1667, 0.6667, 0.2491], ["N", 0.3333, 1.0, 0.2491], ["N", 0.1667, 0.1667, 0.2491], ["N", 0.3333, 0.5, 0.2491], ["N", 0.5, 0.8333, 0.2491], ["N", 0.5, 0.3333, 0.2491], ["N", 0.6667, 0.6667, 0.2491], ["N", 0.8333, 1.0, 0.2491], ["N", 0.6667, 0.1667, 0.2491], ["N", 0.8333, 0.5, 0.2491], ["N", 0.0, 0.8333, 0.2491], ["N", 1.0, 0.3333, 0.2491], ["H", 0.3333, 1.0, 0.2721], ["H", 0.1667, 0.1667, 0.2721], ["H", 0.3333, 0.5, 0.2721], ["H", 0.5, 0.8333, 0.2721], ["H", 0.6667, 0.6667, 0.2721], ["H", 0.6667, 0.1667, 0.2721], ["H", 0.8333, 0.5, 0.2721], ["H", 0.0, 0.8333, 0.2721], ["H", 1.0, 0.3333, 0.2721], ["O", 0.5302, 0.1909, 0.8512], ["Be", 0.8318, 0.0068, 0.9472], ["Be", 0.5463, 0.3552, 0.7887], ["N", 0.7061, 0.1203, 0.8328], ["O", 0.1044, 0.9512, 0.9163], ["O", 0.4217, 0.9582, 0.7742], ["Be", 0.4584, 0.784, 0.8491], ["Be", 0.365, 0.5838, 0.888], ["O", 0.6429, 0.5905, 0.7101], ["O", 0.5073, 0.3646, 0.9077], ["Be", 0.4427, 0.2637, 0.8444], ["O", 0.9068, 0.1456, 0.8036], ["O", 0.7371, 0.8451, 0.9602], ["Be", 0.833, 0.9623, 0.6835], ["Be", 0.5634, 0.005, 0.7058], ["Be", 0.735, 0.7169, 0.9428], ["Be", 0.5183, 0.7445, 0.7927], ["Be", 0.5292, 0.5083, 0.9241], ["Be", 0.8468, 0.0031, 0.8818], ["O", 0.0095, 0.3978, 0.8905], ["Ti", 0.706, 0.287, 0.834], ["O", 0.2979, 0.1973, 0.8605], ["O", 0.4502, 0.913, 0.8613], ["O", 0.69, 0.3412, 0.7974], ["Be", 0.8927, 0.8825, 0.8442], ["Be", 0.8278, 0.1331, 0.7057], ["O", 0.1791, 0.8208, 0.8765], ["Be", 0.6361, 0.3375, 0.9087], ["Be", 0.1004, 0.8998, 0.8834], ["O", 0.0003, 0.6261, 0.7325], ["O", 0.2794, 0.1371, 0.9598], ["O", 0.9768, 0.4929, 0.6767], ["O", 0.4673, 0.0302, 0.9588], ["O", 0.1676, 0.8791, 0.6777], ["Be", 0.1295, 0.9888, 0.7453], ["O", 0.6824, 0.6025, 0.8576], ["Be", 0.7439, 0.2312, 0.9444], ["Be", 0.2793, 0.5446, 0.6869], ["O", 0.8882, 0.8804, 0.8097], ["Be", 0.5166, 0.0787, 0.9268], ["O", 0.1456, 0.487, 0.7395], ["Be", 0.1685, 0.6463, 0.7433], ["Be", 0.0277, 0.394, 0.6886], ["O", 0.1377, 0.5952, 0.841], ["Be", 0.5384, 0.9345, 0.7632], ["Be", 0.2715, 0.0291, 0.6943], ["O", 0.9768, 0.9723, 0.673], ["O", 0.8306, 0.0029, 0.7218], ["Be", 0.181, 0.7574, 0.8459], ["Ti", 0.8223, 0.4835, 0.7706], ["O", 0.6499, 0.2013, 0.9157], ["Ti", 0.2998, 0.4806, 0.7571], ["Be", 0.8101, 0.5062, 0.9417], ["O", 0.4525, 0.4404, 0.6714], ["O", 0.8075, 0.0892, 0.6724], ["Be", 0.0001, 0.3685, 0.744], ["Be", 0.6678, 0.6487, 0.7693], ["N", 0.2473, 0.4231, 0.8649], ["Be", 0.8707, 0.1553, 0.8375], ["Be", 0.6505, 0.7192, 0.8747], ["Be", 0.1036, 0.7397, 0.7928], ["O", 0.4029, 0.7477, 0.8152], ["Be", 0.9831, 0.534, 0.8293], ["O", 0.708, 0.808, 0.6744], ["O", 0.4547, 0.9544, 0.6796], ["Be", 0.5969, 0.5593, 0.8283], ["Be", 0.3525, 0.5005, 0.9505], ["O", 0.5105, 0.3147, 0.7178], ["N", 0.7926, 0.4817, 0.9046], ["Ti", 0.2854, 0.3621, 0.8258], ["O", 0.1486, 0.1683, 0.8161], ["O", 0.8102, 0.6374, 0.9576], ["O", 0.4507, 0.6704, 0.7615], ["O", 0.2214, 0.3597, 0.9631], ["O", 0.605, 0.3025, 0.6703], ["O", 0.0123, 0.0731, 0.9599], ["Be", 0.4661, 0.3074, 0.6826], ["O", 0.3312, 0.16, 0.6748], ["Be", 0.388, 0.0679, 0.762], ["O", 0.7942, 0.1318, 0.958], ["O", 0.9336, 0.2884, 0.7137], ["N", 0.1345, 0.2146, 0.9108], ["O", 0.2123, 0.8415, 0.8174], ["O", 0.0033, 0.8782, 0.7221], ["Be", 0.0265, 0.1238, 0.7938], ["O", 0.3079, 0.3327, 0.7463], ["O", 0.3935, 0.5837, 0.7108], ["O", 0.6668, 0.1601, 0.7153], ["Be", 0.9076, 0.9351, 0.739], ["N", 0.6688, 0.5066, 0.7645], ["O", 0.7708, 0.8034, 0.7561], ["O", 0.0713, 0.837, 0.7708], ["O", 0.2019, 0.683, 0.7795], ["O", 0.0307, 0.5258, 0.9564], ["O", 0.7486, 0.3607, 0.9611], ["Be", 0.7193, 0.5659, 0.8892], ["O", 0.8759, 0.6863, 0.6779], ["Be", 0.4944, 0.5396, 0.6987], ["Ti", 0.3028, 0.3221, 0.8928], ["O", 0.4942, 0.6952, 0.8695], ["Be", 0.0133, 0.7635, 0.7402], ["Be", 0.4259, 0.7275, 0.7296], ["Be", 0.7978, 0.298, 0.7285], ["Be", 0.7419, 0.6974, 0.6883], ["Be", 0.0109, 0.858, 0.6859], ["O", 0.2993, 0.676, 0.6703], ["Ti", 0.1906, 0.6465, 0.9387], ["Be", 0.6424, 0.4666, 0.7277], ["O", 0.7699, 0.4243, 0.7178], ["Be", 0.1538, 0.2168, 0.9481], ["O", 0.0435, 0.9499, 0.8577], ["O", 0.7702, 0.8696, 0.8629], ["O", 0.1943, 0.8118, 0.9574], ["Be", 0.3866, 0.2489, 0.742], ["O", 0.159, 0.3982, 0.6752], ["Be", 0.9936, 0.9038, 0.7861], ["Ti", 0.2611, 0.9884, 0.9392], ["O", 0.5053, 0.5258, 0.9601], ["O", 0.2944, 0.7531, 0.7233], ["Be", 0.5528, 0.057, 0.8497], ["Be", 0.3374, 0.911, 0.8816], ["Be", 0.891, 0.4344, 0.8864], ["O", 0.9359, 0.15, 0.8667], ["Be", 0.322, 0.8014, 0.6902], ["O", 0.9517, 0.596, 0.8008], ["Be", 0.7435, 0.0638, 0.8012], ["O", 0.3236, 0.6338, 0.96], ["O", 0.6695, 0.6526, 0.9109], ["O", 0.8695, 0.3435, 0.7609], ["N", 0.6564, 0.9235, 0.7824], ["Be", 0.2434, 0.6056, 0.8075], ["O", 0.2812, 0.0564, 0.7321], ["O", 0.3809, 0.0164, 0.9074], ["Be", 0.0404, 0.2706, 0.8884], ["O", 0.3836, 0.5019, 0.915], ["Be", 0.6997, 0.9035, 0.7453], ["O", 0.4415, 0.2155, 0.772], ["Be", 0.1535, 0.094, 0.8453], ["Be", 0.9098, 0.5529, 0.7005], ["Be", 0.0247, 0.0426, 0.9216], ["O", 0.5599, 0.8935, 0.729], ["Be", 0.6302, 0.2827, 0.7032], ["O", 0.0306, 0.0346, 0.7646], ["Be", 0.7465, 0.8403, 0.7928], ["Be", 0.1482, 0.5064, 0.8732], ["N", 0.4785, 0.3937, 0.821], ["O", 0.2443, 0.6276, 0.8999], ["Be", 0.3256, 0.8317, 0.7963], ["N", 0.2477, 0.463, 0.7982], ["O", 0.8692, 0.9908, 0.9145], ["O", 0.8676, 0.4302, 0.85], ["O", 0.6222, 0.6802, 0.8022]]}, "structure_after_r2scan": {"lattice_angstrom": [[9.567, 5.524, 0.0], [-9.567, 5.524, 0.0], [0.0, 0.0, 44.276]], "sites_fractional": [["Ga", 0.9943, 0.4995, 0.6346], ["Ga", 0.1646, 0.8378, 0.6351], ["Ga", 0.9966, 0.9994, 0.6323], ["Ga", 0.1642, 0.3395, 0.6354], ["Ga", 0.3277, 0.6689, 0.6302], ["Ga", 0.328, 0.1627, 0.6331], ["Ga", 0.4915, 0.4899, 0.6316], ["Ga", 0.667, 0.8253, 0.6339], ["Ga", 0.4946, 0.9951, 0.6371], ["Ga", 0.6576, 0.3268, 0.6317], ["Ga", 0.8365, 0.6654, 0.634], ["Ga", 0.8259, 0.1543, 0.6332], ["N", 0.1569, 0.6678, 0.6189], ["N", 0.3325, 0.9971, 0.6197], ["N", 0.1632, 0.1707, 0.6203], ["N", 0.3291, 0.5011, 0.6184], ["N", 0.5027, 0.8339, 0.6202], ["N", 0.4917, 0.3263, 0.6167], ["N", 0.6643, 0.6575, 0.6197], ["N", 0.8287, 0.9923, 0.6174], ["N", 0.6609, 0.1588, 0.6201], ["N", 0.8279, 0.4962, 0.6196], ["N", 0.999, 0.8324, 0.6188], ["N", 0.9921, 0.3294, 0.6205], ["Ga", 0.1642, 0.6672, 0.575], ["Ga", 0.3337, 0.9994, 0.5755], ["Ga", 0.1666, 0.1681, 0.5756], ["Ga", 0.3324, 0.4995, 0.5747], ["Ga", 0.5017, 0.8349, 0.5756], ["Ga", 0.4988, 0.3323, 0.574], ["Ga", 0.6668, 0.6656, 0.5753], ["Ga", 0.8328, 0.999, 0.5744], ["Ga", 0.6654, 0.1646, 0.5756], ["Ga", 0.8329, 0.4999, 0.5753], ["Ga", 0.0003, 0.8331, 0.575], ["Ga", 0.999, 0.3328, 0.5758], ["N", 0.0, 0.5, 0.5606], ["N", 0.1667, 0.8333, 0.5606], ["N", 0.0, 0.0, 0.5606], ["N", 0.1667, 0.3333, 0.5606], ["N", 0.3333, 0.6667, 0.5606], ["N", 0.3333, 0.1667, 0.5606], ["N", 0.5, 0.5, 0.5606], ["N", 0.6667, 0.8333, 0.5606], ["N", 0.5, 0.0, 0.5606], ["N", 0.6667, 0.3333, 0.5606], ["N", 0.8333, 0.6667, 0.5606], ["N", 0.8333, 0.1667, 0.5606], ["Ga", 0.0, 0.5, 0.5164], ["Ga", 0.1667, 0.8333, 0.5164], ["Ga", 0.0, 0.0, 0.5164], ["Ga", 0.1667, 0.3333, 0.5164], ["Ga", 0.3333, 0.6667, 0.5164], ["Ga", 0.3333, 0.1667, 0.5164], ["Ga", 0.5, 0.5, 0.5164], ["Ga", 0.6667, 0.8333, 0.5164], ["Ga", 0.5, 0.0, 0.5164], ["Ga", 0.6667, 0.3333, 0.5164], ["Ga", 0.8333, 0.6667, 0.5164], ["Ga", 0.8333, 0.1667, 0.5164], ["N", 0.1667, 0.6667, 0.5019], ["N", 0.3333, 1.0, 0.5019], ["N", 0.1667, 0.1667, 0.5019], ["N", 0.3333, 0.5, 0.5019], ["N", 0.5, 0.8333, 0.5019], ["N", 0.5, 0.3333, 0.5019], ["N", 0.6667, 0.6667, 0.5019], ["N", 0.8333, 1.0, 0.5019], ["N", 0.6667, 0.1667, 0.5019], ["N", 0.8333, 0.5, 0.5019], ["N", 0.0, 0.8333, 0.5019], ["N", 1.0, 0.3333, 0.5019], ["Ga", 0.1667, 0.6667, 0.4577], ["Ga", 0.3333, 1.0, 0.4577], ["Ga", 0.1667, 0.1667, 0.4577], ["Ga", 0.3333, 0.5, 0.4577], ["Ga", 0.5, 0.8333, 0.4577], ["Ga", 0.5, 0.3333, 0.4577], ["Ga", 0.6667, 0.6667, 0.4577], ["Ga", 0.8333, 1.0, 0.4577], ["Ga", 0.6667, 0.1667, 0.4577], ["Ga", 0.8333, 0.5, 0.4577], ["Ga", 0.0, 0.8333, 0.4577], ["Ga", 1.0, 0.3333, 0.4577], ["N", 0.0, 0.5, 0.4433], ["N", 0.1667, 0.8333, 0.4433], ["N", 0.0, 0.0, 0.4433], ["N", 0.1667, 0.3333, 0.4433], ["N", 0.3333, 0.6667, 0.4433], ["N", 0.3333, 0.1667, 0.4433], ["N", 0.5, 0.5, 0.4433], ["N", 0.6667, 0.8333, 0.4433], ["N", 0.5, 0.0, 0.4433], ["N", 0.6667, 0.3333, 0.4433], ["N", 0.8333, 0.6667, 0.4433], ["N", 0.8333, 0.1667, 0.4433], ["Ga", 0.0, 0.5, 0.3991], ["Ga", 0.1667, 0.8333, 0.3991], ["Ga", 0.0, 0.0, 0.3991], ["Ga", 0.1667, 0.3333, 0.3991], ["Ga", 0.3333, 0.6667, 0.3991], ["Ga", 0.3333, 0.1667, 0.3991], ["Ga", 0.5, 0.5, 0.3991], ["Ga", 0.6667, 0.8333, 0.3991], ["Ga", 0.5, 0.0, 0.3991], ["Ga", 0.6667, 0.3333, 0.3991], ["Ga", 0.8333, 0.6667, 0.3991], ["Ga", 0.8333, 0.1667, 0.3991], ["N", 0.1667, 0.6667, 0.3846], ["N", 0.3333, 1.0, 0.3846], ["N", 0.1667, 0.1667, 0.3846], ["N", 0.3333, 0.5, 0.3846], ["N", 0.5, 0.8333, 0.3846], ["N", 0.5, 0.3333, 0.3846], ["N", 0.6667, 0.6667, 0.3846], ["N", 0.8333, 1.0, 0.3846], ["N", 0.6667, 0.1667, 0.3846], ["N", 0.8333, 0.5, 0.3846], ["N", 0.0, 0.8333, 0.3846], ["N", 1.0, 0.3333, 0.3846], ["H", 0.3333, 1.0, 0.3616], ["H", 0.1667, 0.1667, 0.3616], ["H", 0.3333, 0.5, 0.3616], ["H", 0.5, 0.8333, 0.3616], ["H", 0.6667, 0.6667, 0.3616], ["H", 0.6667, 0.1667, 0.3616], ["H", 0.8333, 0.5, 0.3616], ["H", 0.0, 0.8333, 0.3616], ["H", 1.0, 0.3333, 0.3616], ["Ga", 0.0036, 0.5013, 0.9989], ["Ga", 0.1704, 0.8309, 0.001], ["Ga", 0.0064, 0.0135, 0.9993], ["Ga", 0.1755, 0.3412, 0.0033], ["Ga", 0.34, 0.6686, 0.002], ["Ga", 0.3346, 0.1674, 0.0014], ["Ga", 0.507, 0.5037, 0.0005], ["Ga", 0.6763, 0.835, 0.9995], ["Ga", 0.5016, 0.0054, 0.9983], ["Ga", 0.6784, 0.3396, 0.0001], ["Ga", 0.8351, 0.6679, 0.9987], ["Ga", 0.8322, 0.1654, 0.9993], ["N", 0.1706, 0.6664, 0.0149], ["N", 0.3338, 0.999, 0.0151], ["N", 0.1722, 0.1722, 0.0162], ["N", 0.3427, 0.5063, 0.0167], ["N", 0.5076, 0.8393, 0.0126], ["N", 0.5064, 0.3344, 0.0132], ["N", 0.6722, 0.6688, 0.0153], ["N", 0.8377, 0.0043, 0.0152], ["N", 0.668, 0.1685, 0.0145], ["N", 0.8427, 0.5077, 0.015], ["N", 0.0043, 0.8397, 0.0116], ["N", 0.0007, 0.3341, 0.0135], ["Ga", 0.1666, 0.6661, 0.0589], ["Ga", 0.3337, 0.9998, 0.0588], ["Ga", 0.1669, 0.1667, 0.0593], ["Ga", 0.335, 0.501, 0.0597], ["Ga", 0.5019, 0.8351, 0.0578], ["Ga", 0.5011, 0.3337, 0.0581], ["Ga", 0.6675, 0.6671, 0.0587], ["Ga", 0.8339, 0.0008, 0.0586], ["Ga", 0.6666, 0.1666, 0.0583], ["Ga", 0.8349, 0.5015, 0.0586], ["Ga", 1.0, 0.8343, 0.0575], ["Ga", 0.999, 0.3332, 0.0582], ["N", 0.0, 0.5, 0.0731], ["N", 0.1667, 0.8333, 0.0731], ["N", 0.0, 0.0, 0.0731], ["N", 0.1667, 0.3333, 0.0731], ["N", 0.3333, 0.6667, 0.0731], ["N", 0.3333, 0.1667, 0.0731], ["N", 0.5, 0.5, 0.0731], ["N", 0.6667, 0.8333, 0.0731], ["N", 0.5, 0.0, 0.0731], ["N", 0.6667, 0.3333, 0.0731], ["N", 0.8333, 0.6667, 0.0731], ["N", 0.8333, 0.1667, 0.0731], ["Ga", 0.0, 0.5, 0.1173], ["Ga", 0.1667, 0.8333, 0.1173], ["Ga", 0.0, 0.0, 0.1173], ["Ga", 0.1667, 0.3333, 0.1173], ["Ga", 0.3333, 0.6667, 0.1173], ["Ga", 0.3333, 0.1667, 0.1173], ["Ga", 0.5, 0.5, 0.1173], ["Ga", 0.6667, 0.8333, 0.1173], ["Ga", 0.5, 0.0, 0.1173], ["Ga", 0.6667, 0.3333, 0.1173], ["Ga", 0.8333, 0.6667, 0.1173], ["Ga", 0.8333, 0.1667, 0.1173], ["N", 0.1667, 0.6667, 0.1318], ["N", 0.3333, 1.0, 0.1318], ["N", 0.1667, 0.1667, 0.1318], ["N", 0.3333, 0.5, 0.1318], ["N", 0.5, 0.8333, 0.1318], ["N", 0.5, 0.3333, 0.1318], ["N", 0.6667, 0.6667, 0.1318], ["N", 0.8333, 1.0, 0.1318], ["N", 0.6667, 0.1667, 0.1318], ["N", 0.8333, 0.5, 0.1318], ["N", 0.0, 0.8333, 0.1318], ["N", 1.0, 0.3333, 0.1318], ["Ga", 0.1667, 0.6667, 0.176], ["Ga", 0.3333, 1.0, 0.176], ["Ga", 0.1667, 0.1667, 0.176], ["Ga", 0.3333, 0.5, 0.176], ["Ga", 0.5, 0.8333, 0.176], ["Ga", 0.5, 0.3333, 0.176], ["Ga", 0.6667, 0.6667, 0.176], ["Ga", 0.8333, 1.0, 0.176], ["Ga", 0.6667, 0.1667, 0.176], ["Ga", 0.8333, 0.5, 0.176], ["Ga", 0.0, 0.8333, 0.176], ["Ga", 1.0, 0.3333, 0.176], ["N", 0.0, 0.5, 0.1904], ["N", 0.1667, 0.8333, 0.1904], ["N", 0.0, 0.0, 0.1904], ["N", 0.1667, 0.3333, 0.1904], ["N", 0.3333, 0.6667, 0.1904], ["N", 0.3333, 0.1667, 0.1904], ["N", 0.5, 0.5, 0.1904], ["N", 0.6667, 0.8333, 0.1904], ["N", 0.5, 0.0, 0.1904], ["N", 0.6667, 0.3333, 0.1904], ["N", 0.8333, 0.6667, 0.1904], ["N", 0.8333, 0.1667, 0.1904], ["Ga", 0.0, 0.5, 0.2346], ["Ga", 0.1667, 0.8333, 0.2346], ["Ga", 0.0, 0.0, 0.2346], ["Ga", 0.1667, 0.3333, 0.2346], ["Ga", 0.3333, 0.6667, 0.2346], ["Ga", 0.3333, 0.1667, 0.2346], ["Ga", 0.5, 0.5, 0.2346], ["Ga", 0.6667, 0.8333, 0.2346], ["Ga", 0.5, 0.0, 0.2346], ["Ga", 0.6667, 0.3333, 0.2346], ["Ga", 0.8333, 0.6667, 0.2346], ["Ga", 0.8333, 0.1667, 0.2346], ["N", 0.1667, 0.6667, 0.2491], ["N", 0.3333, 1.0, 0.2491], ["N", 0.1667, 0.1667, 0.2491], ["N", 0.3333, 0.5, 0.2491], ["N", 0.5, 0.8333, 0.2491], ["N", 0.5, 0.3333, 0.2491], ["N", 0.6667, 0.6667, 0.2491], ["N", 0.8333, 1.0, 0.2491], ["N", 0.6667, 0.1667, 0.2491], ["N", 0.8333, 0.5, 0.2491], ["N", 0.0, 0.8333, 0.2491], ["N", 1.0, 0.3333, 0.2491], ["H", 0.3333, 1.0, 0.2721], ["H", 0.1667, 0.1667, 0.2721], ["H", 0.3333, 0.5, 0.2721], ["H", 0.5, 0.8333, 0.2721], ["H", 0.6667, 0.6667, 0.2721], ["H", 0.6667, 0.1667, 0.2721], ["H", 0.8333, 0.5, 0.2721], ["H", 0.0, 0.8333, 0.2721], ["H", 1.0, 0.3333, 0.2721], ["O", 0.5237, 0.1899, 0.8518], ["Be", 0.8295, 0.0083, 0.9469], ["Be", 0.5425, 0.3548, 0.7891], ["N", 0.6975, 0.1187, 0.8324], ["O", 0.104, 0.9572, 0.9163], ["O", 0.4173, 0.9576, 0.7742], ["Be", 0.4556, 0.7852, 0.8488], ["Be", 0.3627, 0.5866, 0.8876], ["O", 0.6404, 0.5888, 0.7102], ["O", 0.4991, 0.3634, 0.9075], ["Be", 0.4375, 0.2639, 0.8453], ["O", 0.902, 0.146, 0.8039], ["O", 0.7354, 0.8471, 0.96], ["Be", 0.83, 0.9615, 0.6836], ["Be", 0.5601, 0.0039, 0.7059], ["Be", 0.7328, 0.7191, 0.9424], ["Be", 0.5131, 0.743, 0.7925], ["Be", 0.5243, 0.5081, 0.9237], ["Be", 0.842, 0.0041, 0.8819], ["O", 0.0064, 0.403, 0.8911], ["Ti", 0.6987, 0.2858, 0.834], ["O", 0.2926, 0.1982, 0.8614], ["O", 0.4442, 0.9117, 0.861], ["O", 0.6858, 0.3415, 0.7975], ["Be", 0.8879, 0.8834, 0.8443], ["Be", 0.8239, 0.1321, 0.7058], ["O", 0.1748, 0.8237, 0.8766], ["Be", 0.6278, 0.3354, 0.9083], ["Be", 0.0981, 0.9047, 0.8835], ["O", 0.9952, 0.6253, 0.7329], ["O", 0.2901, 0.1325, 0.9608], ["O", 0.9751, 0.492, 0.677], ["O", 0.4683, 0.0188, 0.9583], ["O", 0.1636, 0.8793, 0.6777], ["Be", 0.1255, 0.9901, 0.7453], ["O", 0.6819, 0.6061, 0.8573], ["Be", 0.7408, 0.2328, 0.9441], ["Be", 0.2765, 0.5441, 0.687], ["O", 0.8835, 0.8786, 0.8099], ["Be", 0.5149, 0.0746, 0.9267], ["O", 0.1412, 0.4862, 0.7392], ["Be", 0.1651, 0.6458, 0.7435], ["Be", 0.0254, 0.3924, 0.6889], ["O", 0.1331, 0.5969, 0.8414], ["Be", 0.5346, 0.9346, 0.7633], ["Be", 0.2667, 0.0282, 0.6944], ["O", 0.9739, 0.9724, 0.6731], ["O", 0.8266, 0.0018, 0.7219], ["Be", 0.1762, 0.7593, 0.846], ["Ti", 0.8207, 0.4843, 0.7711], ["O", 0.6456, 0.201, 0.9156], ["Ti", 0.297, 0.4811, 0.7566], ["Be", 0.8007, 0.5052, 0.9412], ["O", 0.4509, 0.4391, 0.6714], ["O", 0.8038, 0.0882, 0.6725], ["Be", 0.9965, 0.3668, 0.7442], ["Be", 0.6671, 0.649, 0.7696], ["N", 0.2478, 0.4282, 0.8643], ["Be", 0.8633, 0.157, 0.8374], ["Be", 0.647, 0.7208, 0.8741], ["Be", 0.0991, 0.7393, 0.7929], ["O", 0.3984, 0.7475, 0.815], ["Be", 0.979, 0.534, 0.8298], ["O", 0.7055, 0.8074, 0.6746], ["O", 0.4523, 0.9534, 0.6796], ["Be", 0.594, 0.5607, 0.8282], ["Be", 0.35, 0.504, 0.9503], ["O", 0.508, 0.3134, 0.7177], ["N", 0.7844, 0.4797, 0.9042], ["Ti", 0.2818, 0.364, 0.8254], ["O", 0.1444, 0.1696, 0.8163], ["O", 0.8074, 0.639, 0.9573], ["O", 0.4449, 0.6702, 0.7615], ["O", 0.213, 0.3662, 0.9628], ["O", 0.6012, 0.2984, 0.6702], ["O", 0.0099, 0.081, 0.9599], ["Be", 0.4633, 0.3053, 0.6825], ["O", 0.3279, 0.1591, 0.6748], ["Be", 0.3829, 0.0669, 0.7622], ["O", 0.7953, 0.1361, 0.9576], ["O", 0.9299, 0.287, 0.7139], ["N", 0.1237, 0.2205, 0.9104], ["O", 0.2077, 0.8422, 0.8174], ["O", 0.9998, 0.8783, 0.7221], ["Be", 0.0226, 0.1253, 0.794], ["O", 0.3072, 0.3338, 0.7462], ["O", 0.3919, 0.5838, 0.7106], ["O", 0.6633, 0.1586, 0.7156], ["Be", 0.9032, 0.9337, 0.7393], ["N", 0.6674, 0.5067, 0.7644], ["O", 0.7672, 0.8025, 0.7562], ["O", 0.0666, 0.8363, 0.771], ["O", 0.1966, 0.6822, 0.7795], ["O", 0.0327, 0.5244, 0.9567], ["O", 0.7442, 0.3619, 0.9607], ["Be", 0.718, 0.5694, 0.8889], ["O", 0.8731, 0.6865, 0.6778], ["Be", 0.4917, 0.5374, 0.6989], ["Ti", 0.2966, 0.3246, 0.8928], ["O", 0.492, 0.6972, 0.8693], ["Be", 0.0098, 0.764, 0.7403], ["Be", 0.4228, 0.7273, 0.7296], ["Be", 0.7944, 0.297, 0.7288], ["Be", 0.7393, 0.6965, 0.6885], ["Be", 0.0076, 0.8575, 0.6859], ["O", 0.2978, 0.6757, 0.6703], ["Ti", 0.189, 0.6471, 0.9383], ["Be", 0.6404, 0.4652, 0.7278], ["O", 0.7666, 0.4222, 0.7175], ["Be", 0.1229, 0.2317, 0.9465], ["O", 0.0388, 0.9538, 0.8581], ["O", 0.765, 0.8723, 0.8626], ["O", 0.1889, 0.8095, 0.9573], ["Be", 0.385, 0.2495, 0.7421], ["O", 0.157, 0.3978, 0.6753], ["Be", 0.9912, 0.9047, 0.7866], ["Ti", 0.2597, 0.9868, 0.9392], ["O", 0.4998, 0.5239, 0.96], ["O", 0.2908, 0.7517, 0.7232], ["Be", 0.5455, 0.0566, 0.8496], ["Be", 0.3335, 0.9105, 0.8818], ["Be", 0.885, 0.4347, 0.8863], ["O", 0.9245, 0.152, 0.8671], ["Be", 0.3212, 0.8006, 0.6903], ["O", 0.9472, 0.5965, 0.8014], ["Be", 0.7387, 0.0624, 0.8011], ["O", 0.3257, 0.64, 0.9597], ["O", 0.6647, 0.6524, 0.9109], ["O", 0.8659, 0.3432, 0.7611], ["N", 0.6529, 0.9226, 0.7823], ["Be", 0.2405, 0.6074, 0.8071], ["O", 0.277, 0.0558, 0.7322], ["O", 0.3797, 0.0152, 0.9074], ["Be", 0.0272, 0.271, 0.8886], ["O", 0.3792, 0.5039, 0.9148], ["Be", 0.6956, 0.9021, 0.7454], ["O", 0.4381, 0.2151, 0.7722], ["Be", 0.15, 0.0963, 0.8455], ["Be", 0.9068, 0.5506, 0.7009], ["Be", 0.0251, 0.0459, 0.9212], ["O", 0.5563, 0.8922, 0.7289], ["Be", 0.6278, 0.2814, 0.7031], ["O", 0.027, 0.035, 0.7649], ["Be", 0.7424, 0.8397, 0.7929], ["Be", 0.1449, 0.5107, 0.8734], ["N", 0.4744, 0.3935, 0.8215], ["O", 0.2434, 0.6306, 0.8993], ["Be", 0.3213, 0.8321, 0.7964], ["N", 0.2435, 0.4637, 0.7978], ["O", 0.8679, 0.99, 0.9143], ["O", 0.8628, 0.4269, 0.8499], ["O", 0.6174, 0.6794, 0.802]]}, "definitions": "The barrier for holes is the channel's valence edge less the insulator's, and that for electrons is the insulator's conduction edge less the channel's. By our own rule, the glass's valence edge passes over one filled level for every 20 anions, which in oxides usually puts it 0.2 to 0.7 eV under the highest, and with nitrogen can put it further. Its conduction edge passes over up to as many empty levels that are spread over fewer than ten atoms.", "run_times": ["r²SCAN and HSE06 on the channel's crystal (4 atoms): 11 s on 16 vCPUs (Intel Xeon).", "melt, quench and vibrations of the glass with PET-MAD, 6 runs (145 atoms): 2,854 to 3,184 s each on 4 vCPUs (AMD EPYC).", "r²SCAN relaxation of the glass in the DFT code, 6 runs (145 atoms): 162 to 1,066 s each on 16 vCPUs (Intel Xeon).", "levels of the glass in the DFT code, once with HSE06 and twice with dielectric-dependent PBE0, 6 runs (145 atoms): 240 to 420 s each on 16 vCPUs (Intel Xeon).", "melt and quench of the insulator on the channel with PET-MAD, 10 runs (320 atoms): 1,504 to 1,924 s each on 16 vCPUs (AMD EPYC).", "r²SCAN relaxation of the stack in the DFT code, 10 runs (410 atoms): 298 to 1,055 s each on 16 vCPUs (Intel Xeon)."]}